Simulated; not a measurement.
{"formula": "PrBiCu2O2S2", "space_group": "P4mm", "property": "band gap", "method": {"name": "HSE06, without phonons or spin–orbit coupling", "program": "Our DFT code (and our DFT code for the ground state's spin–orbit coupling)", "known_error": "We have no test on a narrow gap among heavy atoms with 4f electrons in the core, and in our tests on 56 compounds of Tl, Pb or Bi, HSE06 without spin–orbit coupling missed the measured gap by 0.5 eV on average, and was usually too wide."}, "notes": ["Spin–orbit coupling, which is left out, may narrow or close this gap.", "In our tests on 266 insulators with bismuth, it took 0.45 eV off the gap in the median, and up to 1.7.", "Real 4f levels can lie within the gap, and absorb light below it.", "The remaining notes are on the crystal's structure and ground state.", "Pr is calculated as trivalent, with its 4f electrons held in the core, so their moment and levels are left out. Its PAW file is pslibrary's, regenerated with an added f projector that was set by agreement with VASP.", "Pr's filled 4f level can really lie above the anions' bands, and narrow the gap greatly. Pr₂O₃'s measured optical gap is 3.9 eV (quoted by Boust et al., arXiv:2110.00400), while in our test HSE06 gave 5.3 with Pr's 4f shell frozen.", "The ground state's two gaps alone don't show whether spin–orbit coupling has inverted the bands."], "values": {"band_gap_eV": 1.55, "gap_type": "indirect, but nearly direct", "valence_top_at": "Γ", "conduction_bottom_at": "Z", "least_direct_gap_eV": 1.56, "least_direct_gap_at": "Z", "band_gap_with_spin_orbit_eV": null}, "structure": {"cell": {"a": 3.905, "c": 8.579}, "sites": [["Pr", "1a", 0, 0, 0], ["Bi", "1b", 0.5, 0.5, 0.2956], ["Cu", "2c", 0.5, 0, 0.6586], ["O", "2c", 0.5, 0, 0.1601], ["S", "1a", 0, 0, 0.5081], ["S", "1b", 0.5, 0.5, 0.8331]], "relaxed_in": "r²SCAN", "starting_structure": "a calculated one from the Open Quantum Materials Database"}, "ground_state": {"method": "r²SCAN", "program": "Our DFT code, and our DFT code for spin–orbit coupling", "energy_above_hull_meV_per_atom": 0, "band_gap_eV": 0.89, "band_gap_with_spin_orbit_eV": 0.66, "magnetic_order_without_4f_moments": "none"}, "notes_on_the_results": {"notes": ["The gap with spin–orbit coupling isn't calculated in HSE06, since the build that ran it can't add the coupling with 4f electrons in the core. The change that the coupling makes in the ground state's gap can't stand in for HSE06's, since that gap is closed or may be inverted.", "The remaining notes are on the crystal's structure and ground state.", "The earlier builds can't add it with PAW files that hold 4f electrons in the core. The two runs' gaps are 0.66 eV with the coupling and 0.89 eV without it. The gap with the coupling is given as it stands, so its difference from the ground state's own gap includes the change of PAW data."]}, "run_times": {"this_property": ["Our DFT code, HSE06 single point with band energies (8 atoms, 128 k-points, bands at 1 k-point): 60 s on 16 vCPUs (Intel Xeon)."]}}